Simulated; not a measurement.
{"formula": "BaMo3O10", "space_group": "P2_1/c", "property": "point defect", "of": {"defect": "interstitial Mo"}, "method": {"name": "HSE06 supercell at one k-point, with the atoms held where r²SCAN left them after a search in PBEsol, and corrected for its size", "program": "VASP 6.6.1, with our DFT code for the band gap and the permittivities, and pydefect 0.10.1 for the correction"}, "notes": ["Charges from +6 to +2 were calculated, in a supercell of 112 atoms whose images lie 10.4 Å apart. There, at one mean-value k-point, away from Γ, VASP relaxed 15 defect structures with PBEsol, and then, with r²SCAN, the best at each charge that the defect held. A relaxation stops, often at its first step in the second functional, once it is predicted to gain under 4 meV more in the first or 8 meV in the second, and that gain is counted. One that runs out of steps may have up to 50 meV left. The size correction (after Kumagai and Oba) uses a static permittivity of 10 to 39 by axis.", "VASP then ran HSE06 on five of the defect's structures and on the perfect cell, with the atoms held. Those are the states that were stable in r²SCAN or might become so, with any other spin that lay lowest in PBEsol but that neither of the two could hold, and the hybrid hasn't tested any other charge. The valence-band top is the perfect cell's highest level, moved by r²SCAN's step from its k-point to the true top, and the gap of 3.8 eV is HSE06's by our DFT code.", "Each charge's spin was chosen at a k-point that splits degenerate levels, and in PBEsol unless another came close there, so a higher one may be the true one. Only its likeliest places were calculated, so a lower one may have been missed. Only the nearest neighbours are listed, so longer bonds may be left out.", "In such a compound of Mo, HSE06's gap may be too wide as well as too narrow, and the levels' depths err with it.", "The remaining notes are on the crystal's structure and ground state.", "The gap in r²SCAN is typically 20 to 30% too narrow, by our tests."], "caution": "Some of these results are doubtful; see the notes after them.", "values": {"host_band_gap_eV": 3.76, "stable_charges": null, "transition_levels": [{"charges": "+6/+5", "above_valence_band_eV": 1.3, "below_conduction_band_eV": 2.46}, {"charges": "+5/+3", "above_valence_band_eV": null, "below_conduction_band_eV": null}, {"charges": "+3/+2", "above_valence_band_eV": 2.66, "below_conduction_band_eV": 1.1}, {"charges": "+2/+1", "above_valence_band_eV": null, "below_conduction_band_eV": null}, {"charges": "+1/0", "above_valence_band_eV": null, "below_conduction_band_eV": null}]}, "structure": {"cell": {"a": 7.064, "b": 7.571, "c": 15.137, "beta": 106.35}, "sites": [["Ba", "4e", 0.1779, 0.1278, 0.3165], ["Mo", "4e", 0.2818, 0.137, 0.6002], ["Mo", "4e", 0.3296, 0.6473, 0.6348], ["Mo", "4e", 0.3479, 0.6276, 0.4148], ["O", "4e", 0.1069, 0.1468, 0.6607], ["O", "4e", 0.111, 0.6113, 0.6617], ["O", "4e", 0.1466, 0.1297, 0.4877], ["O", "4e", 0.189, 0.6152, 0.3066], ["O", "4e", 0.1961, 0.6359, 0.4909], ["O", "4e", 0.3439, 0.6128, 0.1195], ["O", "4e", 0.3663, 0.1205, 0.1149], ["O", "4e", 0.4332, 0.6394, 0.9157], ["O", "4e", 0.4318, 0.1128, 0.929], ["O", "4e", 0.4954, 0.135, 0.7577]], "relaxed_in": "r²SCAN", "starting_structure": "a calculated one from the Alexandria database"}, "ground_state": {"method": "r²SCAN", "program": "our DFT code", "energy_above_hull_meV_per_atom": 6, "magnetic_order": "none"}, "notes_on_the_results": {"notes": ["The study in r²SCAN has these doubts. The closed shell at a charge of +4 came out unstable beside a stable open one, from whose structure it wasn't started. So a lower form or spin of it may have been missed, and its energy and levels aren't settled. Whether a charge more negative than +1 is stable isn't known, since that turns on an energy that this method can't give. The hybrid ran only on its structures, so a level beside a charge of +4 isn't settled here either.", "As the Fermi level rises through the gap, the defect's charge seems to go from +6 to +5, then +3, then +2, then +1, then 0. (+6/+5) lies 1.30 eV above the valence-band top and 2.46 eV below the conduction-band bottom. (+5/+3) isn't settled, and came out 2.61 eV above the valence-band top and 1.15 eV below the conduction-band bottom. It takes more than one electron at once (negative U), and there the charge +4 lies 0.81 eV higher. (+3/+2) lies 2.66 eV above the valence-band top and 1.10 eV below the conduction-band bottom. (+2/+1) isn't settled: at a charge of +1, a further electron may well be held like the one before it, but this method can't show by how much. (+1/0) isn't settled: at a charge of +1, a further electron may well be held like the one before it, but this method can't show by how much. It isn't known whether the defect can turn negative.", "Counting from the valence-band top, the study from r²SCAN's energies, in the same gap, has (+6/+5) at 1.51 eV; (+5/+3) at 2.64 eV; (+3/+2) at 2.71 eV; (+2/+1) not settled; (+1/0) not settled. Not all of that study's levels are settled.", "At a charge of +3, with one unpaired electron and 72% of the atoms' spin on one Mo, it has 6 O at 1.88 to 2.13 Å. At a charge of +5, with one unpaired electron and 80% of the atoms' spin on one Mo, it has 5 O at 1.73 to 2.06 Å. At a charge of +2, with two unpaired electrons and 75% of the atoms' spin on two Mo, it has 6 O at 1.88 to 2.17 Å. At a charge of +6, it has 5 O at 1.73 to 2.05 Å, and one O atom has moved 0.7 Å towards it.", "At a charge of +6, HSE06 leaves a force of 1.9 eV/Å, net of any in the perfect cell, on an atom, so that state might gain up to some tenths of an eV by relaxing.", "Where Mo has a partly filled d or f shell, its levels are less sure, since its structures and spins come from semilocal functionals, and a hybrid too can misplace such a shell. At a charge of +6 the correction for the cell's size is 3.3 eV. It takes the charge as a point, and hasn't been tested here at so high a charge, so what rests on that state is less sure than usual."], "on_the_method": {"known_error": "This sort of defect wasn't checked systematically, but donors' levels deeper than 0.1 eV were 0.3 eV from measured ones on average, and anion vacancies' 0.5 eV."}}, "run_times": {"this_property": ["Our DFT code, r²SCAN single point (56 atoms, 18 k-points): 12 s on 16 vCPUs (AMD EPYC).", "Our DFT code, HSE06 single point with band energies (56 atoms, 18 k-points, bands at 2 k-points): 11 min on 32 vCPUs (AMD EPYC).", "Our DFT code, r²SCAN single point with band energies (56 atoms, 24 k-points, bands at 4 k-points): 20 s on 16 vCPUs (AMD EPYC).", "Our DFT code, r²SCAN DFPT Γ-point phonons, permittivity and Born charges with their ground state (56 atoms, 24 k-points, further k-points of its own for the field's response): 6.3 min on 16 vCPUs (AMD EPYC).", "pydefect, finite-size charge corrections, 25 runs: 2 to 4 s each on 4 vCPUs, summing to 77 s.", "Its runs, timed or not, include those on the perfect crystal, and the semilocal search for the defect's structures."]}}